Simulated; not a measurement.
{"formula": "BaPtAgIn", "space_group": "R3m", "property": "orbital make-up of the electronic states", "method": {"name": "r²SCAN, with Löwdin's projections of the states", "program": "our DFT code", "known_error": "In our tests on 61 crystals, our DFT code and VASP agreed within 0.05 eV on a centre and 1 point on a share nine times in ten, but another choice of orbitals often changes a share by 10 to 60% of itself, and typically moves a centre by 0.1 eV, or by 0.3 for an early metal's d and 0.7 for a metal's p."}, "notes": ["Our DFT code projects the states on free atoms' orbitals, made orthogonal by Löwdin's method, and our own script averages over energy, so counts and shares are approximate.", "A shell's centre is the mean energy of the middle 80% of its filled states, over all its element's atoms, and its marks are the means around their 10% and 90% points. Its count includes its share of the bonds, so a formally empty shell has one too.", "Energies are from the Fermi level, and states are counted down to −12 eV, or −17 for Ba 5p, In 5s and In 5p. A shell may have gaps between its marks, so its centre is a mean and needn't be a level. Weight in a distant band can pull a mark far out, and the centre too.", "Densities of states are of both spins, and are converged to about 5%, except beside narrow peaks and in dips. Those at the Fermi level are averaged over about 0.1 eV, so beside a steep edge they take in its tail.", "The rest of the states lies in shells that aren't named, such as most elements' outer s, or in no orbital, as between the atoms. Most metals' empty p shells aren't projected on, so their neighbours' counts and shares take in part of that weight.", "The empty d shell of Ba is projected on for the shares, and not for the counts.", "The d shell of Ba is wide enough to take in part of the neighbours' states, so its weight at the Fermi level can be too high.", "These states are calculated without spin–orbit coupling, which would split Ba 5p, In 5p and Pt 5d."], "structure": {"cell": {"a": 4.735, "c": 16.747}, "sites": [["Ba", "3a", 0, 0, 0], ["Pt", "3a", 0, 0, 0.1956], ["Ag", "3a", 0, 0, 0.8029], ["In", "3a", 0, 0, 0.5154]], "relaxed_in": "r²SCAN", "starting_structure": "a calculated one from the Alexandria database"}, "values": {"filled_shells": {"Ba 5p": {"electrons_per_atom": 6.0, "centre_eV": -14.0, "lower_mark_eV": -14.1, "upper_mark_eV": -13.9}, "Pt 5d": {"electrons_per_atom": 9.3, "centre_eV": -2.88, "lower_mark_eV": -4.4, "upper_mark_eV": -2.0}, "Ag 4d": {"electrons_per_atom": 9.8, "centre_eV": -5.19, "lower_mark_eV": -5.8, "upper_mark_eV": -3.9}, "In 5s": {"electrons_per_atom": 1.4, "centre_eV": -6.01, "lower_mark_eV": -7.7, "upper_mark_eV": -1.6}, "In 5p": {"electrons_per_atom": 2.5, "centre_eV": -2.75, "lower_mark_eV": -6.1, "upper_mark_eV": -0.4}}, "states_at_the_fermi_level_per_eV_per_atom": 0.51, "mean_states_per_eV_per_atom_in_ranges_from_the_fermi_level": {"−1.5 to 0 eV": 0.39, "−0.3 to 0 eV": 0.4, "0 to 0.3 eV": 0.58, "0 to 1.5 eV": 0.57}, "shares_at_the_fermi_level_percent": {"In 5p": 41, "Ba 5d": 22, "Pt 5d": 13, "In 5s": 3, "Ag 4d": 2, "the rest": 19}, "states_at_the_fermi_level_per_eV_per_atom_of_its_element": {"Ba 5d": 0.44, "Pt 5d": 0.26, "Ag 4d": 0.05, "In 5s": 0.057, "In 5p": 0.84}}, "ground_state": {"method": "r²SCAN", "program": "our DFT code", "energy_above_hull_meV_per_atom": 55, "magnetic_order": "none"}, "notes_on_the_results": {"notes": ["Within 1.5 eV of the Fermi level the density of states, per eV and atom and averaged over about 0.1 eV, is highest (0.74) at +1.10 eV. Within 1.5 eV of the Fermi level it is lowest (0.33) at −1.15 eV."]}, "run_times": {"this_property": ["Our DFT code, r²SCAN single point with density of states, 2 runs (4 atoms, 9×9×9 k-mesh, 17×17×17 k-mesh for the density of states): 20 to 22 s each on 16 vCPUs (AMD EPYC).", "Of these, the runs added for the analysis of the shells (methods run: r²SCAN) used 5.9 vCPU-minutes.", "Of these, the runs added for the analysis of the Fermi level (methods run: r²SCAN) used 5.3 vCPU-minutes.", "A calculation may also rest on runs that weren't added for it."]}}